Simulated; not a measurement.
{"formula": "Y2Pd4ZnSn3", "space_group": "P-4m2", "property": "relaxed structure and formation energy", "method": {"name": "r²SCAN", "program": "dft", "known_error": "On alloys and other crystals with few anions or none in our tests, it missed measured formation enthalpies by 0.05 eV per atom and volumes by 1.5% on average. Its competing phases and elements may have used any of our builds. Put on one zero, their energies agreed within 0.13 meV per atom in nine of ten, but about one magnetic run in fifty ended in another state."}, "notes": ["A learned potential took the relaxation's first steps, and DFT finished it. No distortion of lower symmetry was looked for, except any that an order of spins or orbitals brings, so the crystal may be unstable against one.", "The values with spin–orbit coupling rest on a further run, with no atom moved. All the others leave it out.", "The hull is built from a list of measured and predicted phases of these elements, in the same method. Most of those were relaxed by a learned potential and then loosely by DFT, which in a few left the potential's cell as it was.", "In our tests the cohesive energies of 22 transition metals missed by 0.4 eV per atom on average, and a compound carries its elements' errors in proportion.", "The states at the Fermi level are averaged over about 0.1 eV.", "A label such as Pd1 counts that element's sites, in the structure's order.", "Our list of phases has no other structure of this formula, so none was compared.", "r²SCAN puts grey tin, the reference for Sn, about 0.1 eV per atom too far below white tin, the metal (against the real difference in Mehl et al., arXiv:2010.07168). So a metal's formation energy can be about 0.1 eV too high for each Sn atom, as our fit to measured intermetallics also finds, with a wide scatter. That changes its energy above the hull only where elemental Sn is a competing phase."], "structure": {"cell": {"a": 4.323, "c": 11.07}, "sites": [["Y", "2g", 0, 0.5, 0.2602], ["Pd", "1a", 0, 0, 0], ["Pd", "1b", 0.5, 0.5, 0], ["Pd", "2g", 0, 0.5, 0.6328], ["Zn", "1c", 0.5, 0.5, 0.5], ["Sn", "1d", 0, 0, 0.5], ["Sn", "2g", 0, 0.5, 0.8635]], "relaxed_in": "r²SCAN", "before_relaxation": {"source": "a guess, made by putting other elements into a known structure and scaling its cell", "space_group": "P-4m2", "cell": {"a": 4.496, "c": 10.373}, "sites": [["Y", "2g", 0, 0.5, 0.2544], ["Pd", "1a", 0, 0, 0], ["Pd", "1b", 0.5, 0.5, 0], ["Pd", "2g", 0, 0.5, 0.6324], ["Zn", "1c", 0.5, 0.5, 0.5], ["Sn", "1d", 0, 0, 0.5], ["Sn", "2g", 0, 0.5, 0.8744]]}}, "values": {"formation_energy_eV_per_atom": -0.727, "energy_above_hull_meV_per_atom": 86, "cohesive_energy_eV_per_atom": 4.32, "band_gap_eV": 0.0, "states_at_fermi_level_per_eV_per_atom": 0.51, "unenhanced_sommerfeld_coefficient_mJ_per_K2_per_mol_of_atoms": 1.21, "density_g_per_cm3": 8.23, "volume_Å3_per_atom": 20.69, "magnetic_order": "none", "formation_energy_with_spin_orbit_eV_per_atom": -0.724, "band_gap_with_spin_orbit_eV": 0.0, "states_at_fermi_level_with_spin_orbit_per_eV_per_atom": 0.51, "dimensions_of_bonding": 3, "is_polar": false, "nearest_neighbours_Å": {"Pd–Sn": 2.55, "Pd–Zn": 2.61, "Y–Pd": 3.28}, "neighbours": {"Y": "8 Pd (4 at 3.28 and 4 at 3.60 Å), 6 Sn (4 at 3.35 and 2 at 3.42 Å) and 2 Zn at 3.42 Å", "Pd1 and Pd2": "4 Sn at 2.64 Å, 4 Pd at 3.06 Å and 4 Y at 3.60 Å", "Pd3": "3 Sn (1 at 2.55 and 2 at 2.61 Å), 2 Zn at 2.61 Å and 4 Y at 3.28 Å", "Zn": "4 Pd at 2.61 Å, 4 Sn at 3.06 Å and 4 Y at 3.42 Å [distorted cuboctahedron]", "Sn1": "4 Pd at 2.61 Å, 4 Zn at 3.06 Å and 4 Y at 3.42 Å [distorted cuboctahedron]", "Sn2": "5 Pd (1 at 2.55 and 4 at 2.64 Å) and 4 Y at 3.35 Å"}, "lowest_mixture_of_other_formulas": [{"formula": "YPdSn", "space_group": "Pnma", "share_of_atoms": 0.6, "formation_energy_eV_per_atom": -0.989, "structure_is_from": "the Materials Project"}, {"formula": "PdSn", "space_group": "Pnma", "share_of_atoms": 0.2, "formation_energy_eV_per_atom": -0.503, "structure_is_from": "the Materials Project"}, {"formula": "PdZn", "space_group": "P4/mmm", "share_of_atoms": 0.2, "formation_energy_eV_per_atom": -0.596, "structure_is_from": "the Materials Project"}], "energy_above_that_mixture_meV_per_atom": 86}, "notes_on_the_results": {"notes": ["The formation energy is relative to hcp Y (ferromagnetic in r²SCAN, unlike the real metal; the moments lower that metal by about 40 meV per Y atom), fcc Pd (ferromagnetic in r²SCAN, unlike the real metal; the moments lower that metal by about 10 meV per Pd atom), hcp Zn and grey Sn.", "No lower state came from starting with parallel or opposed spins."]}, "run_times": {"relaxation_and_ground_state": ["The learned potential PET-MAD, first guess at the structure, which DFT may not use (10 atoms): 11 s on 4 vCPUs (AMD EPYC).", "r²SCAN single point, 9 runs: from 14 s (10 atoms, 144 k-points, spin-polarised, light settings) to 41 s (20 atoms, 72 k-points, spin-polarised, light settings) on 4 vCPUs (AMD EPYC), summing to 3.8 min.", "r²SCAN single point, 2 runs (20 atoms, 72 k-points, spin-polarised, light settings): 24 s each on 16 vCPUs (AMD EPYC).", "r²SCAN relaxation (10 atoms, 196 k-points, 6 steps): 16 s on 16 vCPUs (AMD EPYC).", "r²SCAN single point with band energies (10 atoms, 256 k-points, bands at 121 k-points): 12 s on 16 vCPUs (AMD EPYC).", "r²SCAN single point with density of states (10 atoms, 147 k-points, 1,176-point k-mesh for the density of states): 13 s on 16 vCPUs (AMD EPYC).", "r²SCAN+SOC single point with density of states (10 atoms, 147 k-points, 1,176-point k-mesh for the density of states): 36 s on 16 vCPUs (AMD EPYC).", "Together these used 49 vCPU-minutes."]}}